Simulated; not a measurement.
{"formula": "Pd3InP", "space_group": "P1", "property": "optical response and colour of a metal", "method": {"name": "r²SCAN", "program": "dft", "known_error": "In our tests on 21 metals, its reflectance near 633 nm missed the measured one by 4 percentage points in the median, but by 19 to 28 in copper, TiN and AuAl₂, and in an earlier test by 38 in VN."}, "notes": ["The spectrum is that of independent particles, without local fields or spin–orbit coupling. The free electrons' damping isn't calculated, but taken as 0.1 eV. The transitions between bands are smeared by 0.1 eV, and their lifetimes, which would smooth peaks and dips, are left out.", "A reflectance is a flat surface's at normal incidence, and the colour is that of its mirror reflection in daylight. They and ε are means over polarisations. The film is free-standing and has that mean ε, and the sunlight is AM1.5G. The sphere is far smaller than the wavelength, and a value for a range is a mean over photon energy.", "The lowest plasmon is taken as the first energy at which ε₁ rises through zero with an ε₂ under 2, or under 5 if that zero is sharp. The strongest peak of energy loss can lie far higher. Over 8 eV ε₁ often grazes zero, so the plasmon can be many eV wide, and another zero could have counted. Its energy hasn't been tested against measurement."], "caution": "The crystal's structure or ground state is in some doubt; see the notes after the results.", "structure": {"cell": {"a": 4.636, "b": 5.533, "c": 6.604, "alpha": 83.93, "beta": 86.22, "gamma": 89.12}, "sites": [["Pd", "1a", 0, 0, 0], ["Pd", "1a", 0.021, 0.2994, 0.3565], ["Pd", "1a", 0.0881, 0.8515, 0.5914], ["Pd", "1a", 0.115, 0.508, 0.9499], ["Pd", "1a", 0.6258, 0.7531, 0.3363], ["Pd", "1a", 0.6599, 0.321, 0.7194], ["In", "1a", 0.5383, 0.2382, 0.1568], ["In", "1a", 0.5755, 0.793, 0.7959], ["P", "1a", 0.1348, 0.71, 0.2665], ["P", "1a", 0.1706, 0.2435, 0.6897]], "relaxed_in": "r²SCAN", "starting_structure": "a calculated one from the Alexandria database"}, "values": {"unscreened_plasma_energy_of_free_electrons_eV": 3.17, "least_unscreened_plasma_energy_over_polarisations_eV": 2.73, "polarisation_of_plasmon_and_onset": "in the direction in which the crystal conducts best", "lowest_plasmon_eV": 13.49, "interband_onset_eV": null, "reflectance_percent": {"450 nm": 48, "550 nm": 52, "633 nm": 55, "650 nm": 56}, "permittivity_at_633_nm": {"ε1": -2.7, "ε2": 17}, "interband_ε2": {"0.5 eV": 60, "0.75 eV": 48, "1 eV": 42, "1.25 eV": 34, "1.5 eV": 26, "2 eV": 17, "3 eV": 12, "5 eV": 7.1}, "plasmonic_quality_−ε1/ε2_at_633_nm": 0.16, "colour_CIELAB": {"L*": 77, "a*": 0, "b*": 4, "C*": 4}, "sunlight_absorbed_by_an_opaque_piece_percent": 42, "daylight_through_a_10_nm_film_percent": 28, "width_of_hyperbolic_range_eV": 0.0, "absorption_of_a_small_sphere_in_water_um2_per_um3": {"400 to 700 nm": 18, "700 to 1350 nm": 5.0}, "mean_interband_ε2_from_800_to_2500_nm": 41}, "ground_state": {"method": "r²SCAN", "program": "dft", "energy_above_hull_meV_per_atom": 83, "magnetic_order": "none"}, "notes_on_the_results": {"notes": ["The free electrons' plasma energy is 3.17 eV (3.7 at 35° from a, 3.0 at 17° from b and 2.7 at 37° from c). The plasmon is given for light polarised in the direction in which the crystal conducts best. That polarisation's ε₁ first rises through zero at 2.13 eV, but with an ε₂ of 15 that is too damped to count as a plasmon. The lowest zero that is sharp, or has little loss, is the plasmon at 13.49 eV.", "For light polarised in the direction in which the crystal conducts best, the ε₂ of the transitions between bands is already over 1 at 0.3 eV, the lowest energy that is looked at, so no onset is given. A clear window, in which it stays under 1 just above the plasmon, is looked for only where the plasmon lies under 5 eV.", "At 633 nm, by axis, ε is −6.5 + 17i at 19° from b, −2.1 + 17i at 22° from c and 0.43 + 17i at 21° from a. Depending on the polarisation, the reflectance runs from 51 to 59%, a contrast of 8 points.", "The absorption of a small sphere of it in water has no strong, clear peak between 0.5 and 5 eV, but rises to 61 μm² per μm³ by 5 eV. The sphere's plasmon needs ε₁ near −3.5 and a small ε₂.", "From 3.74 eV to 5.76 eV, ε₁ is negative for one polarisation and positive for another, and that is the widest of several such stretches. But to count as hyperbolic it has to be larger in size than ε₂ in both, and no such range is 0.05 eV wide. Within that stretch it comes nearest at 4.90 eV, where ε is −0.65 + 7.2i at 50° from a and 0.63 + 6.9i at 34° from b.", "The remaining notes are on the crystal's structure and ground state.", "Started from a learned potential's guess instead, DFT relaxes the crystal into another form, with space group P1 and 16.99 Å³ per atom, which is 13 meV per atom lower, and which the energy above the hull doesn't count."]}, "run_times": {"this_property": ["r²SCAN single point with independent-particle optics (10 atoms, 384 k-points, 192-point k-mesh for the optics, 154 bands, k·p interpolation between the k-points): 1.8 min on 16 vCPUs (Intel Xeon)."]}}